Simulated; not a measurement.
{"formula": "C12H9EuN2O8", "space_group": "Cc", "property": "effective masses", "method": {"name": "r²SCAN+rVV10 without spin–orbit coupling or phonons, as the bare bands' conductivity masses, averaged over each edge's carriers at 300 K", "program": "The DFT code and BoltzTraP2 26.3.1", "known_error": "Our tests don't cover masses that fail their checks, or that are from a gap under 0.1 eV."}, "notes": ["Values are capped at 50 mₑ. A heavier mass is only rough, and the interpolation's noise can make it far too light.", "The remaining notes are on the crystal's structure and ground state.", "r²SCAN puts Eu's filled 4f levels too high, which narrows the gap of a compound of divalent Eu or closes it, and its volume can be 5% too small. It also binds trivalent Eu too weakly, by about 0.6 eV for each Eu atom beyond its usual error, in our test against measurement.", "Beside the open 4f shell of trivalent Ce, Eu or Yb, the gap in r²SCAN+rVV10 usually opens at the 4f levels, and was 4 to 8 times too narrow in our tests on five oxides.", "r²SCAN+rVV10 can choose the wrong magnetic order, or give one to a crystal that really has none."], "caution": "Some of these results are doubtful; see the notes after them.", "structure": {"cell": {"a": 17.753, "b": 10.293, "c": 7.255, "beta": 97.44}, "sites": [["N", "4a", 0, 0.0881, 0], ["N", "4a", 0.0279, 0.3178, 0.8656], ["H", "4a", 0.1154, 0.2161, 0.4103], ["H", "4a", 0.1102, 0.41, 0.2327], ["H", "4a", 0.2037, 0.0915, 0.8848], ["H", "4a", 0.2267, 0.4495, 0.8055], ["H", "4a", 0.2379, 0.1386, 0.3291], ["H", "4a", 0.2583, 0.2221, 0.1619], ["H", "4a", 0.2829, 0.1972, 0.7504], ["H", "4a", 0.3374, 0.0799, 0.7346], ["H", "4a", 0.4869, 0.2637, 0.0197], ["Eu", "4a", 0.3942, 0.2406, 0.4573], ["C", "4a", 0.0123, 0.1429, 0.4988], ["C", "4a", 0.0364, 0.4401, 0.8107], ["C", "4a", 0.0685, 0.1031, 0.9428], ["C", "4a", 0.0824, 0.1316, 0.439], ["C", "4a", 0.0879, 0.2384, 0.8972], ["C", "4a", 0.1068, 0.4913, 0.7827], ["C", "4a", 0.1128, 0.0086, 0.4129], ["C", "4a", 0.1628, 0.2858, 0.8826], ["C", "4a", 0.1702, 0.4143, 0.8209], ["C", "4a", 0.3993, 0.4658, 0.1097], ["C", "4a", 0.4662, 0.0192, 0.7775], ["C", "4a", 0.4733, 0.4701, 0.0321], ["O", "4a", 0.1796, 0.0022, 0.3514], ["O", "4a", 0.2237, 0.2149, 0.9262], ["O", "4a", 0.2675, 0.2137, 0.2976], ["O", "4a", 0.3097, 0.1497, 0.6618], ["O", "4a", 0.3609, 0.4307, 0.6064], ["O", "4a", 0.3807, 0.3604, 0.1782], ["O", "4a", 0.4049, 0.0313, 0.3199], ["O", "4a", 0.4701, 0.1303, 0.7089]], "relaxed_in": "r²SCAN+rVV10", "starting_structure": "a measured one from the Crystallography Open Database"}, "values": {"electron_mass_mₑ": null, "hole_mass_mₑ": null}, "ground_state": {"method": "r²SCAN+rVV10", "program": "dft", "energy_above_hull_meV_per_atom": 171, "magnetic_order": "ferromagnetic", "kind_of_order_is_decided_in_this_method": false}, "notes_on_the_results": {"notes": ["Carrier masses, by BoltzTraP2 on the DFT code's bands in r²SCAN+rVV10 without spin–orbit coupling, whose gap is 0.06 eV. They are averaged over the carriers in all of a band edge's valleys at 300 K, with one relaxation time. Below, k is in the reciprocal axes of the conventional cell. The figures in these notes are only a guide, and aren't given as values.", "Electrons, whose edge lies at the zone-boundary point k = (1, 0, 0): 19.8 mₑ along b, 40.9 along c and 1600 normal to the bc plane, with a harmonic mean of 39.7. Within the layers the mass runs from 19.8 mₑ along b to 40.9 along c, with a harmonic mean of 26.7. Their density-of-states mass, that of one band with both spins which would hold as many carriers as all their valleys do, is 9.39 mₑ. At the edge's own wavevector, the next band of its spin lies 0.08 eV higher. Among the states within 0.1 eV of the edge, that vertical distance falls to zero. The other spin's edge lies about 2.40 eV higher.", "Holes, whose edge lies at the zone-boundary point k = (0.5, 0.5, 0): 4.47 mₑ along c, 4.54 along b and 360 normal to the bc plane, with a harmonic mean of 6.72. Within the layers the mass runs from 4.47 mₑ along c to 4.54 along b, with a harmonic mean of 4.51. Their density-of-states mass, that of one band with both spins which would hold as many carriers as all their valleys do, is 6.07 mₑ. At the edge's own wavevector, the next band of its spin lies 0.30 eV lower. Among the states within 0.1 eV of the edge, that vertical distance falls to about 0.05 eV. The other spin's edge lies about 0.01 eV lower.", "With a gap under 0.1 eV the masses are unsure, since a slight error in the levels could close it, or change a light mass greatly.", "The remaining notes are on the crystal's structure and ground state.", "Its Eu has a moment of about 6 μB, which marks it as trivalent, or nearly so. The real trivalent ion has no moment in its ground state, since its orbital moment, which is left out here, cancels its spin. r²SCAN+rVV10 also puts its one empty majority-spin 4f level at or just above the Fermi level, which closes any real gap or makes it far too narrow.", "The magnetic order is undecided, since the lowest states are too close to rank with confidence."]}, "run_times": {"this_property": ["r²SCAN+rVV10 single point with band energies, 6 runs (64 atoms, 240 k-points, spin-polarised): from 3.9 min (bands at 1 k-point) to 10 min (bands at 320 k-points) on 16 vCPUs (AMD EPYC), summing to 41 min.", "BoltzTraP2, band interpolation and Boltzmann transport (64 atoms, 6 bands, 260 irreducible k-points): 4 s on 4 vCPUs (AMD EPYC).", "Together these used 11 vCPU-hours."]}}